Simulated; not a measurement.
{"formula": "TiTa", "space_group": "P4/mmm", "property": "relaxed structure and formation energy", "method": {"name": "r²SCAN", "program": "dft", "known_error": "On alloys and other crystals with few anions or none in our tests, it missed measured formation enthalpies by 0.05 eV per atom and volumes by 1.5% on average. Its competing phases and elements may have used any of our builds. Put on one zero, their energies agreed within 0.13 meV per atom in nine of ten, but about one magnetic run in fifty ended in another state."}, "notes": ["A learned potential took the relaxation's first steps, and DFT finished it. No distortion of lower symmetry was looked for, except any that an order of spins or orbitals brings, so the crystal may be unstable against one.", "The values with spin–orbit coupling rest on a further run, with no atom moved and the spins started along c. All the others leave it out.", "The hull is built from a list of measured and predicted phases of these elements, in the same method. Most of those were relaxed by a learned potential and then loosely by DFT, which in a few left the potential's cell as it was.", "In our tests the cohesive energies of 22 transition metals missed by 0.4 eV per atom on average, and a compound carries its elements' errors in proportion.", "The states at the Fermi level are averaged over about 0.1 eV.", "A label such as Ti1 counts that element's sites, in the structure's order.", "The formation energy is relative to ω-Ti (lower in r²SCAN than its usual form) and bcc Ta.", "r²SCAN can give a metal moments that are too large, or that the real one lacks, and can choose the wrong order."], "values": {"formation_energy_eV_per_atom": 0.075, "energy_above_hull_meV_per_atom": 79, "cohesive_energy_eV_per_atom": 6.25, "band_gap_eV": 0.0, "states_at_fermi_level_per_eV_per_atom": 1.43, "unenhanced_sommerfeld_coefficient_mJ_per_K2_per_mol_of_atoms": 3.37, "density_g_per_cm3": 10.74, "volume_Å3_per_atom": 17.7, "magnetic_order": "antiferromagnetic", "kind_of_order_is_decided_in_this_method": true, "net_moment_μB_per_formula_unit": 0.0, "formation_energy_with_spin_orbit_eV_per_atom": 0.069, "band_gap_with_spin_orbit_eV": 0.0, "states_at_fermi_level_with_spin_orbit_per_eV_per_atom": 1.4, "dimensions_of_bonding": 3, "is_polar": false, "nearest_neighbours_Å": {"Ti–Ta": 2.81, "Ta–Ta": 2.84}, "neighbours": {"Ti1": "6 Ta (4 at 2.84 and 2 at 3.27 Å) and 8 Ti (4 at 2.88 and 4 at 3.29 Å)", "Ti2": "8 Ta (4 at 2.81 and 4 at 3.29 Å) and 6 Ti (4 at 2.88, 1 at 3.14 and 1 at 3.40 Å)", "Ta1": "6 Ti (4 at 2.81 and 2 at 3.27 Å) and 8 Ta (4 at 2.84 and 4 at 3.29 Å)", "Ta2": "6 Ta (4 at 2.84 and 2 at 3.27 Å) and 8 Ti (4 at 2.84 and 4 at 3.29 Å)"}, "lowest_mixture_of_other_formulas": [{"formula": "Ta", "space_group": "P-42_1m", "share_of_atoms": 0.5, "formation_energy_eV_per_atom": -0.01, "lies_below_the_elements_reference": true, "structure_is_from": "the Materials Project"}, {"formula": "Ti", "share_of_atoms": 0.5}], "energy_above_that_mixture_meV_per_atom": 79}, "structure": {"cell": {"a": 4.653, "c": 6.537}, "sites": [["Ti", "2e", 0, 0.5, 0.5], ["Ti", "2g", 0, 0, 0.2399], ["Ta", "2f", 0, 0.5, 0], ["Ta", "2h", 0.5, 0.5, 0.2498]], "relaxed_in": "r²SCAN", "before_relaxation": {"source": "a calculated one from the Open Quantum Materials Database", "space_group": "P4/mmm", "cell": {"a": 4.68, "c": 6.409}, "sites": [["Ti", "2e", 0, 0.5, 0.5], ["Ti", "2g", 0, 0, 0.2384], ["Ta", "2f", 0, 0.5, 0], ["Ta", "2h", 0.5, 0.5, 0.2547]]}}, "notes_on_the_results": {"notes": ["Another structure of this formula, one from OQMD in space group P2_1/m, lies 22 meV per atom below the crystal. That structure has a formation energy of 0.052 eV per atom and 17.6 Å³ per atom, and is listed with 12 atoms in its primitive cell. On its own mesh of k-points, that structure's gap is zero in r²SCAN."]}, "run_times": {"relaxation_and_ground_state": ["The learned potential PET-MAD, first guess at the structure, which DFT may not use (8 atoms): 14 s on 4 vCPUs (Intel Xeon).", "r²SCAN single point, 15 runs: from 7 s (8 atoms, 216 k-points, light settings) to 55 s (16 atoms, 128 k-points, spin-polarised, light settings) on 4 vCPUs (Intel Xeon), summing to 6.5 min.", "r²SCAN single point, 6 runs (spin-polarised): from 6 s (16 atoms, 128 k-points, light settings) to 33 s (16 atoms, 324 k-points) on 16 vCPUs, summing to 86 s.", "r²SCAN relaxation, 3 runs (spin-polarised): from 11 s (8 atoms, 256 k-points, 8 steps) to 29 s (8 atoms, 256 k-points, 7 steps) on 16 vCPUs, summing to 67 s.", "r²SCAN single point with band energies (16 atoms, 324 k-points, bands at 102 k-points, spin-polarised): 59 s on 16 vCPUs (Intel Xeon).", "r²SCAN single point with density of states (16 atoms, 147 k-points, 1,176-point k-mesh for the density of states, spin-polarised): 68 s on 16 vCPUs (Intel Xeon).", "r²SCAN+SOC single point with density of states (16 atoms, 147 k-points, 1,176-point k-mesh for the density of states): 99 s on 16 vCPUs (Intel Xeon).", "Together these used 2.1 vCPU-hours."]}}